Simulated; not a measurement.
{"formula": "La2MnIr4P3", "space_group": "P-4m2", "property": "electric field gradients and quadrupole couplings", "method": {"name": "r²SCAN", "program": "dft", "known_error": "These runs use the DFT code's usual PAW data, as the ground state did."}, "notes": ["The gradients are for atoms at rest. Vzz is the tensor's principal value of largest size. A coupling is the size of eQVzz/h, for the isotope's tabulated quadrupole moment Q (Stone, IAEA, INDC(NDS)-0833, 2021). A site's number counts its element's sites in the structure's order.", "Spin–orbit coupling is left out, which can move the gradients at and beside Ir. In our tests it moved some heavy elements' by next to nothing, and Bi's in Bi₂Se₃ by over half.", "The gradients are those of the magnetic state, whose order, uneven filling of the orbitals or slight distortion can give a site a gradient or an asymmetry that the structure's symmetry forbids. Where it makes a site's atoms differ, the largest is given. An NQR line leaves out the hyperfine field of that order, which would split it.", "The remaining notes are on the crystal's structure and ground state.", "r²SCAN can give a metal moments that are too large, or that the real one lacks, and can choose the wrong order."], "caution": "Some of these results are doubtful; see the notes after them.", "structure": {"cell": {"a": 4.142, "c": 10.003}, "sites": [["La", "2g", 0, 0.5, 0.2482], ["Mn", "1a", 0, 0, 0], ["Ir", "1c", 0.5, 0.5, 0.5], ["Ir", "1d", 0, 0, 0.5], ["Ir", "2g", 0, 0.5, 0.8712], ["P", "1b", 0.5, 0.5, 0], ["P", "2g", 0, 0.5, 0.6354]], "relaxed_in": "r²SCAN", "starting_structure": "a calculated one from the Alexandria database"}, "values": {"sites": {"La": {"Vzz_1e21_V_per_m2": 2.5, "asymmetry": 0.78, "isotope": "139La", "quadrupole_coupling_size_MHz": 12.4, "highest_NQR_line_MHz": 2.49}, "Mn": {"Vzz_1e21_V_per_m2": 1.57, "asymmetry": 0.0, "isotope": "55Mn", "quadrupole_coupling_size_MHz": 12.6, "highest_NQR_line_MHz": 3.77}, "Ir1": {"Vzz_1e21_V_per_m2": -17.0, "asymmetry": 0.0, "Vzz_axis": "along c", "isotope": "191Ir", "quadrupole_coupling_size_MHz": 335, "highest_NQR_line_MHz": 167}, "Ir2": {"Vzz_1e21_V_per_m2": -12.0, "asymmetry": 0.0, "Vzz_axis": "along c", "isotope": "191Ir", "quadrupole_coupling_size_MHz": 237, "highest_NQR_line_MHz": 118}, "Ir3": {"Vzz_1e21_V_per_m2": 26.9, "asymmetry": 0.39, "Vzz_axis": "at right angles to c", "isotope": "191Ir", "quadrupole_coupling_size_MHz": 532, "highest_NQR_line_MHz": 272}, "P1": {"Vzz_1e21_V_per_m2": -0.17, "asymmetry": 0.0}, "P2": {"Vzz_1e21_V_per_m2": -1.64, "asymmetry": 0.29}}}, "ground_state": {"method": "r²SCAN", "program": "dft", "energy_above_hull_meV_per_atom": 60, "magnetic_order": "antiferromagnetic"}, "notes_on_the_results": {"notes": ["By Löwdin's projections in the DFT code, Ir1's d orbitals hold 8.03 electrons, and dxy + dx²−y² − (dxz + dyz)/2 − dz² is −0.21, with z along the axis of Vzz; Ir2's d orbitals hold 8.03 electrons, and dxy + dx²−y² − (dxz + dyz)/2 − dz² is −0.16, with z along the axis of Vzz; Ir3's d orbitals hold 8.10 electrons, and dxy + dx²−y² − (dxz + dyz)/2 − dz² is −0.03, with z along the axis of Vzz. These counts move charge from anions to cations, so they compare only between sites with like neighbours, and to about 0.03 electron. A positive imbalance makes Vzz more positive, but uneven p orbitals, which aren't counted, often outweigh it.", "The gradient at Ir1, Ir2 and Ir3 is less sure than the known error says.", "At La, Mn, P1 and P2, a coarser mesh of k-points may change the gradient by up to a quarter, or by 0.04 × 10²¹ V/m² where it is small."]}, "run_times": {"this_property": ["r²SCAN single point with electric field gradients (20 atoms, 576 k-points, spin-polarised): 3.0 min on 16 vCPUs (Intel Xeon).", "r²SCAN single point with electric field gradients on a coarser k-mesh as a check (20 atoms, 294 k-points, spin-polarised): 3.5 min on 4 vCPUs (Intel Xeon).", "r²SCAN single point (20 atoms, 288 k-points, spin-polarised): 1.7 min on 16 vCPUs (AMD EPYC).", "Together these used 88 vCPU-minutes."]}}